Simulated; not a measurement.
{"formula": "Ti2NiIr2AgAl2", "space_group": "P-4m2", "property": "magnetic moments under pressure", "method": {"name": "r²SCAN, from cells of slightly less and more volume with the shape and atoms relaxed, at 0 K", "program": "dft", "known_error": "In our tests of r²SCAN on three strongly magnetic metals, the net moment's fall with pressure was within 12% of the measured one in two of them, but three times too small in YFe₂, and in 29 crystals whose d ln m/d ln V was 1 or more, another meta-GGA found no magnetic order in half, and typically differed by a factor of two in the rest."}, "notes": ["The values leave out spin–orbit coupling.", "The remaining notes are on the crystal's structure and ground state.", "r²SCAN can give a metal moments that are too large, or that the real one lacks, and can choose the wrong order."], "structure": {"cell": {"a": 4.309, "c": 6.198}, "sites": [["Ti", "2g", 0, 0.5, 0.2399], ["Ni", "1a", 0, 0, 0], ["Ir", "1b", 0.5, 0.5, 0], ["Ir", "1d", 0, 0, 0.5], ["Ag", "1c", 0.5, 0.5, 0.5], ["Al", "2g", 0, 0.5, 0.757]], "relaxed_in": "r²SCAN", "starting_structure": "a calculated one from the Open Quantum Materials Database"}, "values": {"log_moment_slope_with_log_volume": 0.83, "hydrostatic_bulk_modulus_GPa": 195}, "ground_state": {"method": "r²SCAN", "program": "dft", "energy_above_hull_meV_per_atom": 104, "magnetic_order": "antiferromagnetic"}, "notes_on_the_results": {"notes": ["With 2% less and more volume (steps of 0.02 in ln V), and the shape and atoms relaxed, in the same magnetic order, the pressure changes by +4.08 and −3.73 GPa, which is a bulk modulus of 195 GPa. Each 1% of volume changes a by 0.33% and c by 0.33%.", "The integral of the spin density's size, which is 0.17 μB per atom, changes by −1.71% when squeezed and by +1.59% when stretched, so d ln m/d ln V is 0.83."]}, "run_times": {"this_property": ["r²SCAN relaxation in a fixed cell, 8 runs (16 atoms, 384 k-points, spin-polarised): from 57 s (1 step) to 3.4 min (3 steps) on 16 vCPUs (Intel Xeon), summing to 18 min."]}}